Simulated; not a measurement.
{"formula": "Sc2Co2Sn", "space_group": "Cmmm", "property": "magnetic moments under pressure", "method": {"name": "r²SCAN, from cells of slightly less and more volume with the shape and atoms relaxed, at 0 K", "program": "dft", "known_error": "In our tests of r²SCAN on three strongly magnetic metals, the net moment's fall with pressure was within 12% of the measured one in two of them, but three times too small in YFe₂, and in 29 crystals whose d ln m/d ln V was 1 or more, another meta-GGA found no magnetic order in half, and typically differed by a factor of two in the rest."}, "notes": ["The values leave out spin–orbit coupling.", "The remaining notes are on the crystal's structure and ground state.", "r²SCAN puts the magnetic metals Cr, Fe and Co too low in energy beside many of their compounds, so one that has been made can seem unstable, most of all where that element is among its competing phases.", "r²SCAN can give a metal moments that are too large, or that the real one lacks, and can choose the wrong order."], "caution": "The crystal's structure or ground state is in some doubt; see the notes after the results.", "values": {"log_moment_slope_with_log_volume": 1.2, "hydrostatic_bulk_modulus_GPa": 95.8}, "structure": {"cell": {"a": 3.708, "b": 13.7, "c": 3.45}, "sites": [["Sc", "4i", 0, 0.1361, 0], ["Co", "4j", 0, 0.3015, 0.5], ["Sn", "2c", 0.5, 0, 0.5]], "relaxed_in": "r²SCAN", "starting_structure": "a calculated one from the Alexandria database"}, "ground_state": {"method": "r²SCAN", "program": "dft", "energy_above_hull_meV_per_atom": 62, "magnetic_order": "ferromagnetic", "kind_of_order_is_decided_in_this_method": false}, "notes_on_the_results": {"notes": ["With 2% less and more volume (steps of 0.02 in ln V), and the shape and atoms relaxed, in the same magnetic order, the pressure changes by +2.00 and −1.83 GPa, which is a bulk modulus of 95.8 GPa. Each 1% of volume changes a by 0.38%, b by 0.23% and c by 0.39%.", "The integral of the spin density's size, which is 0.73 μB per atom, changes by −2.43% when squeezed and by +2.38% when stretched, so d ln m/d ln V is 1.20. The net moment changes by −0.024 and +0.024 μB per formula unit.", "The remaining notes are on the crystal's structure and ground state.", "The magnetic order is undecided, since the lowest states are too close to rank with confidence."]}, "run_times": {"this_property": ["r²SCAN relaxation in a fixed cell, 6 runs (5 atoms, 1,080 k-points, spin-polarised): from 20 s to 29 s (both of those: 3 steps) on 16 vCPUs (Intel Xeon), summing to 2.5 min."]}}